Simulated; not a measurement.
{"formula": "Ba2PdPtCu6", "space_group": "R-3m", "property": "relaxed structure and formation energy", "method": {"name": "r²SCAN", "program": "dft", "known_error": "On alloys and other crystals with few anions or none in our tests, it missed measured formation enthalpies by 0.05 eV per atom and volumes by 1.5% on average. Its competing phases and elements may have used any of our builds. Put on one zero, their energies agreed within 0.13 meV per atom in nine of ten, but about one magnetic run in fifty ended in another state."}, "notes": ["DFT took every step of the relaxation. No distortion of lower symmetry was looked for, except any that an order of spins or orbitals brings, so the crystal may be unstable against one.", "The values with spin–orbit coupling rest on a further run, with no atom moved. All the others leave it out.", "The hull is built from a list of measured and predicted phases of these elements, in the same method. Most of those were relaxed by a learned potential and then loosely by DFT, which in a few left the potential's cell as it was.", "In our tests the cohesive energies of 22 transition metals missed by 0.4 eV per atom on average, and a compound carries its elements' errors in proportion.", "The formation energy is relative to bcc Ba, fcc Pd (ferromagnetic in r²SCAN, unlike the real metal; the moments lower that metal by about 10 meV per Pd atom), fcc Pt and fcc Cu.", "Our list of phases has no other structure of this formula, so none was compared."], "caution": "Some of these results are doubtful; see the notes after them.", "structure": {"cell": {"a": 6.534, "c": 16.319}, "sites": [["Ba", "6c", 0, 0, 0.3025], ["Pd", "3a", 0, 0, 0], ["Pt", "3b", 0, 0, 0.5], ["Cu", "18h", 0.1242, 0.8758, 0.1281]], "relaxed_in": "r²SCAN", "before_relaxation": {"source": "a calculated one from the Alexandria database", "space_group": "R-3", "cell": {"a": 6.593, "c": 16.651}, "sites": [["Ba", "6c", 0, 0, 0.301], ["Pd", "3a", 0, 0, 0], ["Pt", "3b", 0, 0, 0.5], ["Cu", "18f", 0.0835, 0.5295, 0.7935]]}}, "values": {"formation_energy_eV_per_atom": -0.2, "energy_above_hull_meV_per_atom": 96, "cohesive_energy_eV_per_atom": 3.92, "band_gap_eV": 0.0, "states_at_fermi_level_per_eV_per_atom": 0.09, "unenhanced_sommerfeld_coefficient_mJ_per_K2_per_mol_of_atoms": 0.2, "density_g_per_cm3": 7.91, "volume_Å3_per_atom": 20.11, "magnetic_order": "none", "formation_energy_with_spin_orbit_eV_per_atom": -0.196, "band_gap_with_spin_orbit_eV": 0.0, "states_at_fermi_level_with_spin_orbit_per_eV_per_atom": 0.08, "dimensions_of_bonding": 3, "is_polar": false, "nearest_neighbours_Å": {"Cu–Cu": 2.43, "Pt–Cu": 2.45, "Pd–Cu": 2.52, "Ba–Cu": 3.17}, "neighbours": {"Ba": "12 Cu (3 at 3.17, 3 at 3.51 and 6 at 3.66 Å), 1 Pt at 3.22 Å, 3 Pd at 3.81 Å and 3 Ba at 3.90 Å", "Pd": "6 Cu at 2.52 Å and 6 Ba at 3.81 Å [icosahedron]", "Pt": "6 Cu at 2.45 Å and 2 Ba at 3.22 Å", "Cu": "4 Cu (2 at 2.43 and 2 at 2.68 Å), 1 Pt at 2.45 Å, 1 Pd at 2.52 Å and 4 Ba (1 at 3.17, 1 at 3.51 and 2 at 3.66 Å) [2 more Cu at 3.62 Å]"}, "lowest_mixture_of_other_formulas": [{"formula": "Cu", "share_of_atoms": 0.6}, {"formula": "BaPd", "space_group": "P6_3/mmc", "share_of_atoms": 0.2, "formation_energy_eV_per_atom": -0.589, "structure_is_from": "the Materials Project"}, {"formula": "BaPt", "space_group": "P6_3/mmc", "share_of_atoms": 0.2, "formation_energy_eV_per_atom": -0.893, "structure_is_from": "the Materials Project"}], "energy_above_that_mixture_meV_per_atom": 96, "lower_form_from_a_second_start": {"space_group": "R-3", "cell": {"a": 6.427, "c": 16.27}, "sites": [["Ba", "6c", 0, 0, 0.3118], ["Pd", "3a", 0, 0, 0], ["Pt", "3b", 0, 0, 0.5], ["Cu", "18f", 0.0498, 0.2388, 0.1343]]}}, "notes_on_the_results": {"notes": ["The states at the Fermi level are averaged over about 0.1 eV. Its bands overlap so little that this average may be what gives it most of them, so they and the Sommerfeld coefficient are only rough.", "The crystal's relaxation began in space group R-3 with 10 atoms in the primitive cell, and ended within 0.03 Å of the higher symmetry of space group R-3m.", "Started from a learned potential's guess instead, DFT relaxes the crystal into another form, with space group R-3 and 19.40 Å³ per atom, which is 6 meV per atom lower, and which the energy above the hull doesn't count.", "Neighbours in that form: Ba has 1 Pt at 3.06 Å, 9 Cu (3 at 3.21, 3 at 3.36 and 3 at 3.51 Å), 3 Pd at 3.73 Å and 3 Ba at 3.78 Å. Pd has 6 Cu at 2.60 Å and 6 Ba at 3.73 Å. Pt has 6 Cu at 2.48 Å and 2 Ba at 3.06 Å. Cu has 5 Cu (2 at 2.43, 2 at 2.64 and 1 at 2.67 Å), 1 Pt at 2.48 Å, 1 Pd at 2.60 Å and 3 Ba (1 at 3.21, 1 at 3.36 and 1 at 3.51 Å).", "The other values and the later notes are of the crystal, and not of that form.", "No moments survive from a start with parallel spins.", "Any gap is under 0.05 eV, as the valence and conduction bands touch or nearly do.", "With spin–orbit coupling any gap is at most 0.02 eV.", "Its bands, in r²SCAN, touch or overlap only slightly, and that functional can close a real gap."]}, "run_times": {"relaxation_and_ground_state": ["The learned potential PET-MAD, first guess at the structure, which DFT may not use (10 atoms): 10 s on 4 vCPUs (AMD EPYC).", "r²SCAN single point, 7 runs (10 atoms): from 9 s (4×4×4 k-mesh, spin-polarised, light settings) to 29 s (6×6×6 k-mesh) on 4 vCPUs, summing to 2.1 min.", "r²SCAN single point, 3 runs (10 atoms): from 5 s (6×6×6 k-mesh, spin-polarised, light settings) to 9 s (448 k-points) on 16 vCPUs, summing to 20 s.", "r²SCAN relaxation, 3 runs (10 atoms): from 6 s (6×6×6 k-mesh, 2 steps) to 39 s (98 k-points, 12 steps) on 16 vCPUs (Intel Xeon), summing to 63 s.", "r²SCAN relaxation (10 atoms, 50 k-points, 4 steps): 16 s on 4 vCPUs (Intel Xeon).", "r²SCAN single point with band energies, 2 runs (10 atoms, 5×5×5 k-mesh): 10 s (bands at 92 k-points) and 34 s (bands at 692 k-points) on 16 vCPUs (Intel Xeon).", "r²SCAN single point with band energies, 2 runs (10 atoms, 5×5×5 k-mesh): 19 s (bands at 15 k-points) and 30 s (bands at 60 k-points) on 4 vCPUs (Intel Xeon).", "r²SCAN single point with density of states (10 atoms, 98 k-points, 784-point k-mesh for the density of states): 12 s on 16 vCPUs (Intel Xeon).", "r²SCAN+SOC single point with density of states (10 atoms, 98 k-points, 784-point k-mesh for the density of states): 3.4 min on 16 vCPUs (Intel Xeon).", "r²SCAN+SOC single point with band energies (10 atoms, 98 k-points, bands at 12 k-points): 14 s on 16 vCPUs (Intel Xeon).", "Together these used 1.8 vCPU-hours."]}}